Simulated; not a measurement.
{"formula": "CuAlS2", "space_group": "I-42d", "property": "the band gap in LAK, TASK, mTASK or HLE17, semilocal stand-ins for a hybrid", "method": {"name": "a meta-GGA made for gaps, starting from the crystal as relaxed in r²SCAN", "program": "VASP 6.6.1", "settings": {"functional": "TASK"}, "run_in": "TASK", "in_general": "Each meta-GGA is self-consistent on the ground state's structure and magnetic order, without spin–orbit coupling. In our tests against measured gaps, mean errors for s–p semiconductors and wide-gap insulators were: TASK +0.1 and −0.5 eV, mTASK +0.4 and +0.5, LAK −0.2 and −2.4, HLE17 −0.3 and −1.7, and r²SCAN −0.6 and −2.5. All were low for oxides with empty d shells, and TASK averaged −0.7 in oxides and fluorides. VASP gives the levels, and our own scripts find the band edges. Any check in GPAW calls Libxc through a wrapper of our own for LAK and HLE17, and makes some of its PAW files afresh."}, "structure": {"cell": {"a": 5.294, "c": 10.478}, "sites": [["Cu", "4a", 0, 0, 0], ["Al", "4b", 0, 0, 0.5], ["S", "8d", 0.2568, 0.25, 0.125]], "relaxed_in": "r²SCAN", "starting_structure": "a measured one from the Crystallography Open Database"}, "values": {"band_gap_in_TASK_in_eV": 2.77, "excess_of_the_least_direct_gap_over_the_band_gap_in_TASK_in_eV": 0}, "notes_on_the_results": {"notes": ["Band gap in TASK, by VASP, on the structure that r²SCAN gave: 2.77 eV, direct, at Γ.", "Band gap in r²SCAN itself, by our DFT code in the ground state: 2.28 eV, direct, at Γ."]}, "run_times": {"this_calculation": ["VASP, TASK ground state and band-edge search (8 atoms, 75 k-points): 79 s on 16 vCPUs (Intel Xeon)."]}}